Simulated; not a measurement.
{"formula": "Sc5As4Te", "space_group": "Immm", "property": "surface energy and work function", "of": {"face": "(0 1 0)", "termination": "Sc5As4Te, with Sc5As4Te at 2.79 Å beneath it as cut"}, "method": {"name": "r²SCAN on a slab", "program": "dft", "known_error": "In our r²SCAN tests, work functions were 0.2 eV too low on average and up to 0.7 (37 faces of 16 crystals), and five elements' mean surface energies within 21% of measurement; compounds' are untested."}, "notes": ["The surface stress is rough: in our test on one face of a metal, it went from 0.8 to 1.9 N/m with the mesh and the thickness.", "The cut breaks 10.4 Sc–As (2.79 to 2.80 Å) and 2.6 Sc–Te (2.79 Å) bonds per nm², for the two new faces together.", "The slab is bare and stoichiometric. A learned potential (PET-OMat) chose its cut and starting positions, from which r²SCAN relaxed it. A reconstruction may have been missed, and no other thickness was tried.", "The values leave out spin–orbit coupling."], "structure": {"cell": {"a": 3.915, "b": 5.574, "c": 19.673}, "sites": [["Sc", "2a", 0, 0, 0], ["Sc", "4i", 0, 0, 0.1982], ["Sc", "4i", 0, 0, 0.3873], ["As", "4j", 0.5, 0, 0.0997], ["As", "4j", 0.5, 0, 0.2963], ["Te", "2d", 0.5, 0, 0.5]], "relaxed_in": "r²SCAN", "starting_structure": "a calculated one from the Alexandria database", "slab": {"atoms": 40, "thickness_A": 11.1, "surface_cell": {"a": 3.92, "b": 19.67, "gamma": 90.0}}}, "values": {"surface_energy_J_per_m2": 0.59, "work_function_eV": 3.79, "tensile_surface_stress_averaged_over_directions_N_per_m": 1.6, "outer_atoms_move_out_from_slab_middle_A": {"Sc": {"least": -0.23, "greatest": -0.12}, "As": 0.03, "Te": 0.43}}, "ground_state": {"method": "r²SCAN", "program": "dft", "energy_above_hull_meV_per_atom": 31, "magnetic_order": "none"}, "run_times": {"this_property": ["The learned potential PET-OMat, first guess at the structure, which DFT may not use (10 atoms): 8 s on 4 vCPUs (Intel Xeon).", "The learned potential PET-OMat, screening and relaxations of candidate slabs, 3 runs (at most 112 atoms): from 37 s (1 face) to 3.4 min (14 faces) on 16 vCPUs (AMD EPYC), summing to 5.0 min.", "r²SCAN relaxation in a fixed cell (40 atoms, 20 k-points, cell with vacuum, 4 steps): 2.8 min on 4 vCPUs (Intel Xeon 6975P-C).", "r²SCAN relaxation in a fixed cell (40 atoms, 35 k-points, cell with vacuum, 4 steps): 32 s on 16 vCPUs (AMD EPYC).", "r²SCAN single point, 2 runs (40 atoms, cell with vacuum): 4 s (42 k-points) and 4 s (70 k-points) on one H100 GPU.", "r²SCAN single point (10 atoms, 1,008 k-points): 90 s on 4 vCPUs (Intel Xeon 6975P-C).", "r²SCAN single point (20 atoms, 490 k-points): 52 s on 16 vCPUs (AMD EPYC).", "r²SCAN relaxation in a fixed cell (60 atoms, 20 k-points, cell with vacuum, 4 steps): 1.9 min on 16 vCPUs (AMD EPYC).", "r²SCAN single point, 2 runs: 83 s (20 atoms, 546 k-points) and 2.1 min (60 atoms, 42 k-points, cell with vacuum) on 16 vCPUs (AMD EPYC).", "Together these used 3.4 vCPU-hours and 8 s of an H100.", "These runs were for 3 cuts of its faces together."]}}